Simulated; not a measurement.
{"formula": "PdIr3Se8", "space_group": "C2/m", "property": "one free layer's structure and bands, and the energy to peel it off the crystal", "method": {"name": "r²SCAN+rVV10", "program": "dft", "known_error": "Layers with moments or a Hubbard U are all but untested against measurement, and in our tests of r²SCAN+rVV10 on others its exfoliation energies lay within the wide scatter of measurements for three crystals and 35% under the one measurement for a fourth, and of gapless layers only graphene has been compared, whose work function it put 0.3 eV too low."}, "notes": ["Energies are for each Å² that the layer has in the crystal.", "The layer's values leave out spin–orbit coupling.", "r²SCAN can give a metal moments that the real one lacks, so the layer's may be false, and so may the bands that it has with them.", "The shortest contact between the crystal's layers is Se–Se.", "The layer was relaxed with about 14 Å of vacuum between its images, keeping its symmetry, and wasn't tested for distortions or unstable vibrations. Its cell is converged to about 0.3% by its stress, with any steps made between relaxations in fixed cells.", "The space group and the ground state are the bulk crystal's, as are the sizes of the errors in the later notes, though their warnings about the method hold for the layer too."], "caution": "Some of these results are doubtful; see the notes after them.", "structure": {"free_layer": {"layer_group_in_its_standard_setting": "p-3m1", "cell": {"a": 7.243, "b": 7.243, "gamma": 120.0}, "columns": ["element", "x", "y", "height_Å", "moment_within_its_sphere_μB"], "atoms": [["Pd", 0.0, 0.0, 0.0, -0.05], ["Ir", 0.0, 0.5, 0.0, 0.37], ["Ir", 0.5, 0.0, 0.0, 0.37], ["Ir", 0.5, 0.5, 0.0, 0.37], ["Se", 0.1685, 0.337, -1.358, 0.14], ["Se", 0.1685, 0.8315, -1.358, 0.14], ["Se", 0.663, 0.8315, -1.358, 0.14], ["Se", 0.6667, 0.3333, -1.353, 0.17], ["Se", 0.3333, 0.6667, 1.353, 0.17], ["Se", 0.337, 0.1685, 1.358, 0.14], ["Se", 0.8315, 0.1685, 1.358, 0.14], ["Se", 0.8315, 0.663, 1.358, 0.14]], "relaxed_in": "r²SCAN+rVV10"}, "bulk_crystal": {"cell": {"a": 10.093, "b": 7.388, "c": 8.125, "beta": 128.06}, "sites": [["Pd", "2a", 0, 0, 0], ["Ir", "2b", 0, 0.5, 0], ["Ir", "4f", 0.25, 0.25, 0.5], ["Se", "4i", 0.0414, 0, 0.3414], ["Se", "4i", 0.4594, 0, 0.6644], ["Se", "8j", 0.2114, 0.2536, 0.1684]], "relaxed_in": "r²SCAN+rVV10", "starting_structure": "a calculated one from the Alexandria database"}}, "values": {"exfoliation_energy_meV_per_Å2": 47.9, "exfoliation_energy_meV_per_atom": 189, "exfoliation_energy_from_a_better_stacking_meV_per_Å2": 48.5, "layer_band_gap_eV": 0.0, "layer_states_at_fermi_level_per_eV_per_atom": 0.53, "layer_gap_of_one_spin_eV": 0.77, "layer_work_function_eV": 5.65, "layer_magnetic_order": "ferromagnetic", "layer_net_moment_μB_per_formula_unit": 2.99, "layer_thickness_between_outermost_nuclei_Å": 2.72, "layer_strain_when_freed_percent": -2.0, "layer_spacing_in_the_crystal_Å": 5.05, "shortest_contact_between_layers_Å": 3.16}, "ground_state": {"method": "r²SCAN+rVV10", "program": "dft", "energy_above_hull_meV_per_atom": 49, "magnetic_order": "none"}, "notes_on_the_results": {"notes": ["By an estimate from runs of rigid layers, the crystal would gain 0.7 meV/Å² by sliding its layers to another stacking.", "The layer is a half-metal, whose Fermi level lies in the gap of one spin.", "Unlike the crystal, the free layer has moments, from a start with parallel spins, which alone was tried."]}, "run_times": {"this_property": ["r²SCAN+rVV10 single point, 14 runs (12 atoms): from 13 s (64 k-points, cell with vacuum) to 91 s (832 k-points) on 16 vCPUs, summing to 12 min.", "r²SCAN+rVV10 relaxation in a fixed cell, 3 runs (12 atoms, 64 k-points, spin-polarised, cell with vacuum): from 13 s to 23 s (both of those: 4 steps) on 16 vCPUs, summing to 49 s.", "r²SCAN+rVV10 single point with band energies, 3 runs (12 atoms, 64 k-points, spin-polarised, cell with vacuum): from 26 s (bands at 45 k-points) to 75 s (bands at 62 k-points) on 16 vCPUs, summing to 2.4 min.", "Together these used 4.0 vCPU-hours."]}}